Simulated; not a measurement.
{"formula": "ZnPt(CN)4", "space_group": "P4_2/mcm", "property": "surface energy and band edges", "of": {"face": "(1 0 0)", "termination": "half a plane of Zn, with 2 N at 1.10 Å beneath it as cut"}, "method": {"name": "r²SCAN on a slab, with HSE06 for the band edges that are marked so", "program": "dft", "known_error": "In our tests on ten faces, ionisation energies were on average 0.4 eV off in HSE06 and 0.8 in r²SCAN, and up to 1.1 and 1.7 too low (MgO), and seven faces' affinities 0.3 and 0.4 eV off on average, and up to 0.9 and 1.2; the surface energy is untested."}, "notes": ["The cut leaves half of one plane on each side, and a face that ends in a whole plane can have very different values.", "The cut breaks 5.6 Zn–N (1.95 Å) bonds per nm², for the two new faces together.", "The slab is bare and stoichiometric. A learned potential (PET-OMat) chose its cut and starting positions, from which r²SCAN relaxed it, with its middle held. A reconstruction may have been missed.", "The remaining notes are on the crystal's structure and ground state.", "The gap in r²SCAN is typically 20 to 30% too narrow, by our tests.", "With spin–orbit coupling a gap in r²SCAN is usually too narrow, so it needn't be nearer the real one than the gap without."], "caution": "Some of these results are doubtful; see the notes after them.", "structure": {"cell": {"a": 5.357, "c": 13.429}, "sites": [["Zn", "2b", 0, 0, 0.25], ["Pt", "2c", 0.5, 0.5, 0], ["C", "8o", 0.3154, 0.3154, 0.1033], ["N", "8o", 0.2055, 0.2055, 0.1631]], "relaxed_in": "r²SCAN", "starting_structure": "a measured one from the Crystallography Open Database", "slab": {"atoms": 120, "thickness_A": 16.1, "surface_cell": {"a": 10.71, "b": 13.43, "gamma": 90.0}}}, "values": {"surface_energy_J_per_m2": 0.33, "ionisation_energy_eV": 7.91, "electron_affinity_eV": 3.44, "ionisation_energy_hse06_eV": 8.55, "electron_affinity_hse06_eV": 3.02, "gap_at_face_eV": 4.46, "tensile_surface_stress_averaged_over_directions_N_per_m": -0.7, "outer_atoms_move_out_from_slab_middle_A": {"Zn": -0.16}}, "ground_state": {"method": "r²SCAN", "program": "dft", "energy_above_hull_meV_per_atom": 225, "magnetic_order": "none"}, "notes_on_the_results": {"notes": ["Relaxing moves N atoms by up to 3.2 Å, so the values are of a face that has rearranged, and may no longer end as it was cut.", "The surface energy isn't converged with thickness: a thinner slab gives 0.4 J/m².", "The values leave out spin–orbit coupling, which takes the crystal's gap from 4.46 to 4.14 eV, and can move both band edges."]}, "run_times": {"this_property": ["The learned potential PET-OMat, first guess at the structure, which DFT may not use (20 atoms): 16 s on 4 vCPUs (Intel Xeon).", "The learned potential PET-OMat, screening and relaxations of candidate slabs, 4 runs: from 3.2 min (at most 128 atoms, 1 face) to 15 min (at most 128 atoms, 12 faces) on 16 vCPUs (AMD EPYC), summing to 29 min.", "r²SCAN relaxation in a fixed cell, 8 runs (cell with vacuum): from 19 s (60 atoms, 3 k-points, 5 steps) to 8.0 min (200 atoms, 4 k-points, 11 steps) on 16 vCPUs (Intel Xeon), summing to 19 min.", "r²SCAN single point, 18 runs: from 10 s (60 atoms, 3 k-points, cell with vacuum) to 6.8 min (100 atoms, 32 k-points, cell with vacuum) on 16 vCPUs, summing to 28 min.", "r²SCAN single point, 3 runs: from 19 s (20 atoms, 48 k-points) to 28 s (40 atoms, 20 k-points) on 4 vCPUs (Intel Xeon), summing to 70 s.", "r²SCAN single point with band energies, 4 runs (cell with vacuum): from 2.0 min (100 atoms, 8 k-points, bands at 18 k-points) to 6.3 min (200 atoms, 4 k-points, bands at 14 k-points) on 16 vCPUs (Intel Xeon), summing to 13 min.", "r²SCAN single point with band energies (20 atoms, 16 k-points, bands at 1 k-point): 7 s on 4 vCPUs (Intel Xeon).", "HSE06 single point with band energies (20 atoms, 16 k-points, bands at 2 k-points): 12 s on 16 vCPUs (AMD EPYC).", "HSE06 single point, 4 runs (cell with vacuum): from 98 s (60 atoms, 3 k-points) to 18 min (120 atoms, 4 k-points) on 16 vCPUs (Intel Xeon), summing to 25 min.", "Together these used 30 vCPU-hours.", "These runs were for 6 cuts of its faces together."]}}